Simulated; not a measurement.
{"material": "amorphous Si₅₅Zr₁₈Mg₁₆P₁₁ oxide", "family": "silicate glasses and oxynitrides", "design": {"base": "Si", "second": "Mg", "second_percent": 16, "third": "Zr", "third_percent": 18, "fourth": "P", "fourth_percent": 11, "nitrogen": 0}, "nominal_atomic_percent": {"Mg": 5.53, "O": 65.46, "P": 3.8, "Si": 19.0, "Zr": 6.22}, "method": "One cell of this glass, which learned potentials quenched from the melt and DFT then relaxed. One cell's values scatter about the glass's. Springs kept the hot anions from pairing. So fast a quench leaves more disorder than a real glass has, and the composition may really crystallise or unmix. VASP then calculated the cells in r²SCAN+rVV10 at one k-point, without spin. A cell counts as relaxed if no force is over 0.15 eV/Å. A learned potential proposes how the ions follow a strain or a field, and directions in which it slides are pinned. That can leave one cell's modulus a fifth too high. The moduli are Voigt's averages, an upper bound. Neighbours are counted within 1.32 times the cation's usual distance to its three nearest anions, and their means are over the cations. The mean bond length averages each kind of bond's median. The formation energy is from the elements' crystals and molecules, whose runs had their own cutoff and k-meshes, with no correction. The electrons' responses are plain r²SCAN's. The spectrum is of independent electrons on a finer mesh, with the empty bands raised by HSE06's shift. Tauc's line is fitted where α is 30,000 to 200,000 per cm, and no gap is given where it ends well below the cells' lowest transitions. The index is at 633 nm, from ε∞ in a finite field, with that spectrum's dispersion.", "check_against_measurements": {"summary": "Against measurements on dense films and bulk glasses of oxides and oxynitrides, this method's mean error, and its root-mean-square error in a change, were: density 1% low and 5% (45 cases); Young's modulus 18% low and 21% (29 cases); index 1% high and 3% (34 cases); dielectric constant κ 3% low and 37% (76 cases); Tauc gap 13% low and 23% (31 cases, and 1 with no value). Over amorphous materials of all sorts, they were 1% high and 2% for 50 bond lengths, and 1% high and 13% for 53 coordination numbers. No formation energy or thermal conductivity was compared.", "properties": {"density": {"bar": "met", "least_change_taken_as_resolved": "12%"}, "Young's modulus": {"bar": "missed, with an error in a change of 21% (23% among films), against a bar of 11% and 64% for predicting no change", "least_change_taken_as_resolved": "26%"}, "refractive index": {"bar": "missed, with an error in a change of 4.1% among films, against a bar of 3.5% and 19% for predicting no change", "least_change_taken_as_resolved": "7%"}, "dielectric constant κ": {"bar": "missed, with an error in a change of 37% (45% among films), against a bar of 15% and 90% for predicting no change", "least_change_taken_as_resolved": "57%"}, "Tauc gap": {"bar": "missed, with an error in a change of 23%, against a bar of 9% and 39% for predicting no change", "least_change_taken_as_resolved": "26%"}, "mean bond length": {"bar": "missed, with an error in a change of 2.7% among films, against a bar of 2% and 22% for predicting no change", "least_change_taken_as_resolved": "4%"}, "mean coordination number": {"bar": "missed, with an error in a change of 13% (15% among films), against a bar of 10% and 69% for predicting no change", "least_change_taken_as_resolved": "17%"}}}, "atoms_in_the_cell": {"Mg": 5, "O": 67, "P": 4, "Si": 19, "Zr": 7}, "density_g_per_cm3": 3.127, "youngs_modulus_gpa": 98.498, "mean_coordination": 4.571, "mean_bond_length_angstrom": 1.816, "formation_energy_ev_per_atom": -3.036, "static_dielectric_constant": 7.135, "refractive_index": 1.665, "tauc_gap_ev": 5.771, "bulk_modulus_gpa": 61.457, "shear_modulus_gpa": 39.946, "electronic_dielectric_constant": 2.723, "hse06_gap_between_levels_at_gamma_ev": 5.724, "failures": [], "structure_from_the_learned_potential": {"cubic_cell_side_angstrom": 11.0, "positions_angstrom": {"Mg": [[2.379, 9.868, 2.424], [0.197, 1.602, 3.928], [3.236, 7.179, 4.641], [5.451, 10.948, 2.445], [3.178, 1.994, 4.862]], "O": [[4.829, 1.293, 0.956], [7.579, 7.544, 2.889], [7.905, 9.804, 9.238], [2.13, 0.972, 1.317], [6.276, 4.285, 2.341], [7.065, 0.764, 3.335], [6.513, 4.99, 5.957], [5.799, 2.861, 7.153], [9.357, 1.183, 4.17], [5.459, 9.888, 10.371], [6.648, 7.099, 7.191], [3.008, 1.821, 6.803], [1.951, 9.837, 6.61], [0.334, 5.058, 2.719], [1.263, 0.119, 4.564], [8.271, 8.438, 5.327], [2.259, 8.915, 4.273], [5.351, 5.091, 10.713], [1.032, 8.868, 1.602], [7.687, 4.911, 8.47], [0.371, 4.532, 5.259], [2.489, 0.255, 8.683], [1.735, 5.172, 8.002], [0.314, 0.621, 10.635], [5.085, 6.377, 4.02], [8.754, 5.161, 2.874], [1.524, 2.578, 8.727], [9.15, 3.464, 10.306], [3.72, 6.047, 1.576], [6.329, 0.653, 8.42], [10.03, 7.068, 1.484], [4.695, 3.35, 4.696], [3.977, 4.718, 6.746], [5.503, 9.235, 8.006], [2.636, 5.309, 3.951], [7.194, 9.899, 1.659], [8.942, 5.868, 6.401], [8.34, 2.792, 1.75], [9.53, 9.626, 3.347], [7.715, 3.181, 4.273], [3.915, 2.221, 9.184], [6.714, 2.685, 10.532], [4.774, 8.137, 5.809], [2.09, 6.684, 6.157], [5.931, 7.907, 1.069], [10.833, 7.376, 7.918], [7.343, 1.132, 5.985], [10.575, 8.484, 10.297], [8.623, 0.922, 0.122], [0.838, 2.961, 0.432], [1.794, 8.707, 9.008], [10.949, 9.102, 5.422], [9.628, 9.767, 0.903], [3.99, 7.539, 10.526], [10.914, 10.442, 8.317], [1.654, 2.861, 3.83], [10.322, 4.371, 8.3], [0.814, 6.306, 10.181], [10.211, 7.067, 4.088], [10.796, 1.24, 2.002], [4.013, 9.615, 1.462], [8.324, 2.433, 8.019], [3.772, 0.884, 3.28], [3.591, 3.265, 1.664], [5.785, 9.043, 3.425], [2.992, 4.786, 10.357], [4.016, 6.9, 8.001]], "P": [[6.695, 8.57, 2.227], [1.341, 9.734, 5.193], [2.737, 1.77, 8.288], [0.722, 1.492, 0.784]], "Si": [[8.163, 2.477, 0.158], [10.653, 8.482, 0.993], [1.275, 4.453, 3.926], [7.747, 3.914, 2.814], [5.155, 7.836, 7.353], [9.648, 8.549, 4.522], [6.342, 10.148, 9.04], [6.945, 1.762, 7.426], [3.557, 1.659, 1.875], [2.971, 5.88, 7.235], [4.005, 5.954, 0.003], [1.47, 10.072, 8.186], [10.075, 6.086, 2.778], [4.712, 8.78, 0.295], [7.509, 5.69, 7.063], [7.825, 1.583, 4.518], [8.86, 3.804, 8.738], [5.237, 3.952, 6.093], [0.576, 7.63, 9.302]], "Zr": [[4.822, 3.14, 10.754], [6.492, 7.579, 4.8], [4.43, 4.824, 2.962], [10.954, 5.731, 6.776], [9.66, 10.433, 9.926], [1.107, 4.345, 9.811], [8.856, 0.154, 2.275]]}}, "structure_relaxed_by_dft": {"cubic_cell_side_angstrom": 10.975, "positions_angstrom": {"Mg": [[2.352, 9.852, 2.425], [0.199, 1.586, 3.928], [3.24, 7.153, 4.602], [5.437, 10.907, 2.474], [3.194, 2.007, 4.854]], "O": [[4.85, 1.296, 0.956], [7.561, 7.515, 2.882], [7.87, 9.796, 9.183], [2.135, 0.937, 1.309], [6.239, 4.223, 2.294], [7.036, 0.753, 3.341], [6.482, 5.116, 5.932], [5.852, 2.934, 7.121], [9.329, 1.2, 4.153], [5.442, 9.859, 10.348], [6.652, 7.121, 7.319], [3.053, 1.811, 6.782], [1.964, 9.796, 6.594], [0.324, 5.037, 2.692], [1.251, 0.098, 4.555], [8.252, 8.4, 5.336], [2.265, 8.887, 4.26], [5.335, 5.108, 10.711], [1.01, 8.842, 1.608], [7.678, 4.884, 8.466], [0.343, 4.508, 5.229], [2.503, 0.254, 8.658], [1.726, 5.169, 7.974], [0.321, 0.589, 10.607], [5.076, 6.355, 3.938], [8.714, 5.132, 2.877], [1.537, 2.568, 8.673], [9.163, 3.46, 10.294], [3.625, 6.026, 1.563], [6.291, 0.698, 8.419], [9.976, 7.04, 1.468], [4.697, 3.38, 4.68], [3.979, 4.742, 6.732], [5.449, 9.277, 7.95], [2.624, 5.291, 3.949], [7.169, 9.862, 1.671], [8.92, 5.883, 6.401], [8.329, 2.756, 1.761], [9.508, 9.608, 3.348], [7.652, 3.176, 4.284], [3.924, 2.217, 9.158], [6.722, 2.709, 10.493], [4.792, 8.039, 5.799], [2.078, 6.69, 6.127], [5.889, 7.883, 1.092], [10.813, 7.362, 7.899], [7.327, 1.112, 5.991], [10.55, 8.462, 10.268], [8.607, 0.913, 0.108], [0.854, 2.926, 0.421], [1.802, 8.688, 8.999], [10.94, 9.05, 5.417], [9.58, 9.74, 0.889], [3.956, 7.535, 10.509], [10.896, 10.422, 8.274], [1.662, 2.844, 3.81], [10.318, 4.357, 8.265], [0.822, 6.28, 10.162], [10.183, 7.04, 4.075], [10.78, 1.222, 1.996], [3.996, 9.608, 1.478], [8.34, 2.407, 8.015], [3.775, 0.889, 3.281], [3.554, 3.248, 1.635], [5.77, 9.001, 3.449], [2.992, 4.754, 10.301], [3.984, 6.912, 8.007]], "P": [[6.665, 8.541, 2.242], [1.349, 9.694, 5.185], [2.758, 1.761, 8.259], [0.728, 1.46, 0.778]], "Si": [[8.16, 2.471, 0.158], [10.606, 8.457, 0.991], [1.262, 4.433, 3.903], [7.708, 3.883, 2.808], [5.145, 7.834, 7.371], [9.627, 8.526, 4.52], [6.303, 10.155, 9.009], [6.94, 1.779, 7.42], [3.555, 1.64, 1.861], [2.957, 5.894, 7.218], [3.962, 5.948, 10.972], [1.48, 10.047, 8.165], [10.034, 6.06, 2.763], [4.686, 8.766, 0.306], [7.502, 5.728, 7.098], [7.798, 1.574, 4.522], [8.864, 3.789, 8.72], [5.245, 4.005, 6.065], [0.587, 7.608, 9.283]], "Zr": [[4.826, 3.147, 10.729], [6.499, 7.485, 4.799], [4.396, 4.802, 2.921], [10.941, 5.733, 6.741], [9.634, 10.399, 9.876], [1.099, 4.313, 9.78], [8.827, 0.155, 2.262]]}}, "run_times": ["melt and quench on the learned potential PET-MAD-S 1.6 (with VASP's single points, to correct its pressure), 6 runs (99 to 102 atoms): 4,277 to 4,791 s each on 4 vCPUs (Intel Xeon).", "r²SCAN+rVV10 relaxation in VASP, 6 runs (99 to 102 atoms): 257 to 534 s each on 16 vCPUs (AMD EPYC, Intel Xeon).", "r²SCAN response to a field in VASP, 4 runs (99 to 102 atoms): 697 to 1,952 s each on 16 vCPUs (AMD EPYC, Intel Xeon).", "r²SCAN+rVV10 force constants in VASP, 4 runs (99 to 102 atoms): 611 to 860 s each on 16 vCPUs (AMD EPYC, Intel Xeon).", "r²SCAN+rVV10 elastic constants in VASP, 6 runs (99 to 102 atoms): 590 to 1,464 s each on 16 vCPUs (AMD EPYC, Intel Xeon).", "HSE06 levels in VASP, 4 runs (99 to 102 atoms): 129 to 218 s each on 16 vCPUs (AMD EPYC, Intel Xeon).", "r²SCAN optical spectrum in VASP, 4 runs (99 to 102 atoms): 716 to 835 s each on 16 vCPUs (AMD EPYC).", "r²SCAN response to a field in VASP (again, by damped steps, as the Born charges had missed their sum rule), 2 runs (99 to 101 atoms): 1,461 to 3,185 s each on 16 vCPUs (AMD EPYC, Intel Xeon)."]}